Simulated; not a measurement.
{"formula": "La2NiRu", "space_group": "Amm2", "property": "Bader charges", "method": {"name": "r²SCAN, with Bader's analysis of the density", "program": "our DFT code", "known_error": "In our tests on over 100 crystals, our DFT code's and VASP's mean charges of an element differed by 0.01 e in the median, and by about 0.3 e at most, in perchlorates, where our DFT code's match a calculation with all the electrons."}, "notes": ["Sites are numbered by element in the order of the structure's list, and are given only where an element's atoms differ by 0.05 e or more.", "A Bader charge is not an oxidation state: in a salt it's usually smaller, and in an alloy it also counts how the atoms share the space.", "Our own script averages the atoms' charges, and gives any maximum of the density on a bond between two like atoms of a non-metal or metalloid to those atoms.", "Electrons between the atoms, as in an electride, count as an atom's unless the density has a maximum there."], "structure": {"cell": {"a": 4.026, "b": 3.986, "c": 11.518}, "sites": [["La", "2a", 0, 0, 0], ["La", "2b", 0.5, 0, 0.2756], ["Ni", "2a", 0, 0, 0.7061], ["Ru", "2b", 0.5, 0, 0.5645]], "relaxed_in": "r²SCAN", "starting_structure": "a calculated one from the Open Quantum Materials Database"}, "values": {"mean_charges_e": {"La": 1.15, "Ni": -0.98, "Ru": -1.32}, "charges_of_unlike_sites_e": {"La1": 1.11, "La2": 1.19}, "mean_basin_volumes_Å3": {"La": 23.6, "Ni": 20.3, "Ru": 24.8}}, "ground_state": {"method": "r²SCAN", "program": "our DFT code", "energy_above_hull_meV_per_atom": 62, "magnetic_order": "none"}, "notes_on_the_results": {"notes": ["The remaining notes are on the crystal's structure and ground state.", "Another structure of this formula, one from Alexandria in space group P2_1/m, lies 18 meV per atom below the crystal."]}, "run_times": {"this_property": ["Our DFT code, r²SCAN single point with Bader charges (4 atoms, 2,304 k-points): 71 s on 4 vCPUs (AMD EPYC)."]}}